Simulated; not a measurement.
{"formula": "MnAlO3", "space_group": "P-1", "property": "dielectric response", "method": {"name": "r²SCAN+U (U = 1.7 eV on Mn) finite displacements for the vibrations and the Born charges, by forces and Berry phases, and HSE06 perturbation theory for the electronic permittivity, at 0 K, in its magnetic order", "program": "dft", "known_error": "In our tests of this method on magnetic insulators in which HSE06 gave a value, most of them with a U, the electronic permittivity was typically 5% from the measured one (12 crystals, whose mean errors reached 10%), and the static one typically 7% (15, many measured at room temperature, whose mean errors reached 21%)."}, "notes": ["Perturbation theory here doesn't take r²SCAN with spin, so the electronic permittivity is HSE06's, on the same structure.", "The indices and the reflectance, at normal incidence, hold well below the gap and above the vibrations, and the polarisability is by Clausius and Mossotti's relation. A single permittivity is a mean over directions, and the single index and the reflectance follow from the mean electronic permittivity. The principal indices are listed lowest first, and the birefringence is their spread.", "Tensors have x along a and y in the plane of a and b, and a Born tensor is that of the atom at its site's listed position, with a row for each direction of the field. An element's sites are numbered in the structure's order.", "The listed frequencies are harmonic, at Γ and transverse, with each degenerate set given once. Stability away from Γ wasn't calculated.", "The remaining notes are on the crystal's structure and ground state.", "In our tests on oxides, the gap in r²SCAN with a U missed measured ones by 0.5 eV on average, and was about as often too wide as too narrow.", "r²SCAN+U can choose the wrong magnetic order, or give one to a crystal that really has none."], "values": {"static_permittivity": 12.1, "electronic_permittivity": 4.26, "ionic_permittivity": 7.87, "refractive_index": 2.07, "principal_refractive_indices": [1.905, 2.11, 2.172], "birefringence": 0.267, "reflectance_below_the_gap": 0.121, "electronic_polarisability_Å3_per_formula_unit": 5.86, "static_permittivity_tensor": [[11.4, -0.2, 0.1], [-0.2, 10.8, -1.1], [0.1, -1.1, 14.2]], "electronic_permittivity_tensor": [[4.48, 0.35, -0.27], [0.35, 3.99, 0.26], [-0.27, 0.26, 4.33]], "born_charges_e": [{"site": "Mn", "mean": 3.07, "tensor": [[3.46, 0.41, -0.23], [0.32, 2.98, 0.02], [-0.31, 0.18, 2.77]]}, {"site": "Al", "mean": 3.35, "tensor": [[3.23, -0.21, -0.15], [0.21, 2.99, 0.3], [0.1, 0.02, 3.85]]}, {"site": "O1", "mean": -2.08, "tensor": [[-2.31, -0.24, 0.09], [-0.26, -1.92, -0.47], [0.04, -0.45, -2.03]]}, {"site": "O2", "mean": -2.13, "tensor": [[-1.97, -0.06, -0.53], [-0.25, -2.11, -0.05], [-0.74, 0, -2.31]]}, {"site": "O3", "mean": -2.21, "tensor": [[-2.41, 0.1, 0.82], [-0.03, -1.95, 0.2], [0.9, 0.25, -2.28]]}], "infrared_active_frequencies_cm-1": [236, 346, 348, 376, 417, 448, 501, 543, 554, 568, 609, 668], "permittivity_that_each_adds": [1.37, 0.16, 0.66, 0.62, 0.95, 0.93, 0.91, 0.09, 0.84, 0.76, 0.49, 0.1], "other_optical_frequencies_cm-1": [191, 266, 297, 321, 342, 358, 399, 444, 460, 486, 499, 582, 673, 686, 760], "highest_polar_longitudinal_frequency_cm-1": 834}, "structure": {"cell": {"a": 4.793, "b": 4.921, "c": 5.175, "alpha": 63.66, "beta": 88.92, "gamma": 62.39}, "sites": [["Mn", "2i", 0.1436, 0.216, 0.4415], ["Al", "2i", 0.351, 0.8001, 0.0444], ["O", "2i", 0.0528, 0.9972, 0.2458], ["O", "2i", 0.2856, 0.2655, 0.7592], ["O", "2i", 0.4141, 0.3517, 0.2182]], "relaxed_in": "r²SCAN+U (U = 1.7 eV on Mn)", "starting_structure": "a calculated one from the Materials Project"}, "ground_state": {"method": "r²SCAN+U", "program": "dft", "energy_above_hull_meV_per_atom": 45, "magnetic_order": "antiferromagnetic"}, "notes_on_the_results": {"notes": ["Of the 7.87 that the ions add to the mean permittivity, 1.37 comes from the vibration at 236 cm⁻¹ (kinetic energy 54% Mn, 28% O and 18% Al), 0.95 from that at 417 cm⁻¹ (72% O and 25% Al) and 0.93 from that at 448 cm⁻¹ (68% O and 32% Al). The polar vibrations' mean frequency, weighted by what each adds and taken over inverse squares, is 374 cm⁻¹.", "The lowest optical vibration's kinetic energy is 82% Mn and 12% O, and the highest one's 96% O.", "The structure's symmetry forbids piezoelectricity.", "For comparison, the crystal was relaxed again and calculated wholly in PBEsol, with a U of 3.9 eV on Mn. Its volume there is 0.5% larger. Its gap on the k-mesh is then 1.63 eV. That gives a mean electronic permittivity of 5.14 and a static one of 12.9, with the lowest vibration at 187 cm⁻¹. That relaxation, and any run in PBEsol with phonons or Berry phases, count in this record's times, but not in its values."]}, "run_times": {"this_property": ["r²SCAN+U finite-difference Γ-point phonons with their ground state (10 atoms, 180 k-points, spin-polarised): 5.8 min on 16 vCPUs (Intel Xeon).", "r²SCAN+U single point with Berry-phase polarisation, 31 runs (10 atoms, 6×6×6 k-mesh, spin-polarised): 9 to 43 s each on 16 vCPUs, summing to 10 min.", "HSE06 single point (10 atoms, 48 k-points, spin-polarised): 1.9 min on 16 vCPUs (Intel Xeon).", "HSE06 DFPT permittivity and Born charges with their ground state (10 atoms, 48 k-points, further k-points of its own for the field's response, spin-polarised): 4.8 min on 16 vCPUs (Intel Xeon).", "PBEsol+U single point, 4 runs (10 atoms, spin-polarised): from 7 s (48 k-points, light settings) to 14 s (100 k-points) on 4 vCPUs (AMD EPYC), summing to 40 s.", "PBEsol+U single point (10 atoms, 432 k-points, spin-polarised): 17 s on 16 vCPUs (AMD EPYC).", "PBEsol+U search for the lowest filling of the orbitals, 2 runs (10 atoms, 3×3×3 k-mesh, spin-polarised, light settings): 5 to 7 s each on 4 vCPUs (AMD EPYC).", "PBEsol+U relaxation (10 atoms, 100 k-points, spin-polarised, 7 steps): 16 s on 16 vCPUs (AMD EPYC).", "PBEsol+U single point with band energies, 3 runs (10 atoms, 432 k-points, spin-polarised): from 16 s (bands at 15 k-points) to 25 s (bands at 323 k-points) on 16 vCPUs (AMD EPYC), summing to 58 s.", "PBEsol+U DFPT Γ-point phonons, permittivity and Born charges with their ground state (10 atoms, 180 k-points, further k-points of its own for the field's response, spin-polarised): 2.4 min on 16 vCPUs (Intel Xeon).", "Together these used 7.1 vCPU-hours."]}}